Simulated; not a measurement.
{"formula": "LuOI", "space_group": "P4/nmm", "property": "lattice thermal conductivity", "of": {"temperature_K": 300}, "method": {"name": "the phonons' Boltzmann equation with three-phonon, four-phonon and isotope scattering, and wave-like tunnelling between branches, on forces from r²SCAN+rVV10", "program": "The DFT code, phono3py 4.13 and FourPhonon 1.3, with our own scripts for the force constants", "known_error": "In our test of r²SCAN+rVV10 near 300 K on 14 crystals of layers or chains, and none of molecules, it was typically a factor of 1.4 from the measured value, and mostly too high."}, "notes": ["The conductivity is a mean over directions, for the perfect lattice as it is at 0 K, whether or not that survives to this temperature.", "The force constants were fitted to the forces in 108 randomly displaced supercells, with Born charges found by perturbation theory with r²SCAN.", "Across weak bonds the value is the least sure: in three layered crystals, other random supercells moved it by 11 to 24%, and the ratio of the best direction to the worst by up to 37%.", "The strongest bonds set the cubic forces' share, which says little of a loosely held atom.", "The carriers' medians are weighted by the heat that each mode carries, and that of the free path needn't be the product of the other two. These medians follow whichever modes still carry the heat, so more scattering can raise them.", "The carriers' speed along a direction is only its part that way, and the figures that name no direction are of the mean.", "Branches are counted from the lowest at each wavevector.", "The phonons' mesh has 2,023 wavevectors, and a listed mode's share of the heat is that of all its equivalent wavevectors together. The modes nearest Γ also stand for the longer waves that the mesh misses, so their shares, and those of the lowest frequencies, depend on the mesh.", "Tunnelling between branches is in the conductivity, and is left out of the shares of the heat and of the medians.", "Wavevectors q are in the reciprocal axes of the conventional cell.", "The values leave out spin–orbit coupling.", "The remaining notes are on the crystal's structure and ground state.", "The gap in r²SCAN+rVV10 is typically 20 to 30% too narrow, by our tests.", "With spin–orbit coupling a gap in r²SCAN+rVV10 is usually too narrow, so it needn't be nearer the real one than the gap without."], "caution": "Some of these results are doubtful; see the notes after them.", "values": {"conductivity_W_per_m_K": 4.8, "conductivity_by_axis_W_per_m_K": {"a": 6.9, "b": 6.9, "c": 0.57}, "isotopically_pure_conductivity_W_per_m_K": 4.8, "conductivity_in_100_nm_grains_W_per_m_K": 3.7, "conductivity_by_axis_within_one_100_nm_grain_W_per_m_K": {"a": 5.4, "b": 5.4, "c": 0.34}, "frequency_below_which_heat_is_carried_in_100_nm_grains_cm-1": {"50%": 74, "90%": 435}, "percent_of_heat_by_the_lowest_three_branches_in_100_nm_grains": 49, "lattice_thermal_diffusivity_mm2_per_s": 3.0, "isochoric_heat_capacity_MJ_per_m3_K": 1.61, "heat_carriers": {"median_free_path_nm": 7.6, "median_speed_km_per_s": 2.3, "median_lifetime_ps": 3.9, "percent_of_heat_capacity_that_carries_half_the_heat": 6.8}, "heat_carriers_along_the_best_direction": {"median_speed_km_per_s": 2.0, "median_lifetime_ps": 3.8, "percent_of_heat_capacity_that_carries_half_the_heat": 4.1}, "heat_carriers_along_the_worst_direction": {"median_speed_km_per_s": 1.2, "median_lifetime_ps": 41, "percent_of_heat_capacity_that_carries_half_the_heat": 0.08}, "frequency_below_which_heat_is_carried_cm-1": {"50%": 59, "90%": 424}, "percent_of_heat_by_frequency_cm-1": {"0 to 50": 45, "50 to 100": 27, "100 to 150": 5, "150 to 200": 3, "200 to 250": 0, "250 to 300": 0, "300 to 350": 0, "350 to 400": 5, "400 to 450": 7, "450 to 500": 3, "over 500": 3}, "percent_of_heat_by_branch": {"1": 12, "2": 21, "3": 25, "4": 5, "5": 3, "6": 3, "7 to 18": 30}, "modes_that_carry_the_most_heat": [{"branch": 3, "at": "q = (1/17, 0, 1/7)", "equivalent_wavevectors": 8, "frequency_cm-1": 23, "speed_km_per_s": 4.0, "lifetime_ps": 60, "percent_of_heat": 3.9}, {"branch": 3, "at": "q = (1/17, 0, 0)", "equivalent_wavevectors": 4, "frequency_cm-1": 22, "speed_km_per_s": 4.2, "lifetime_ps": 84, "percent_of_heat": 3.6}, {"branch": 3, "at": "q = (1/17, 1/17, 1/7)", "equivalent_wavevectors": 8, "frequency_cm-1": 30, "speed_km_per_s": 3.6, "lifetime_ps": 32, "percent_of_heat": 1.5}, {"branch": 3, "at": "q = (1/17, 0, 2/7)", "equivalent_wavevectors": 8, "frequency_cm-1": 26, "speed_km_per_s": 3.3, "lifetime_ps": 41, "percent_of_heat": 1.5}, {"branch": 2, "at": "q = (1/17, 1/17, 1/7)", "equivalent_wavevectors": 8, "frequency_cm-1": 20, "speed_km_per_s": 2.5, "lifetime_ps": 53, "percent_of_heat": 1.2}, {"branch": 3, "at": "q = (1/17, 1/17, 0)", "equivalent_wavevectors": 4, "frequency_cm-1": 29, "speed_km_per_s": 3.7, "lifetime_ps": 38, "percent_of_heat": 1.1}, {"branch": 3, "at": "q = (2/17, 0, 1/7)", "equivalent_wavevectors": 8, "frequency_cm-1": 43, "speed_km_per_s": 3.8, "lifetime_ps": 23, "percent_of_heat": 1.0}, {"branch": 2, "at": "q = (1/17, 0, 0)", "equivalent_wavevectors": 4, "frequency_cm-1": 12, "speed_km_per_s": 2.2, "lifetime_ps": 90, "percent_of_heat": 1.0}], "heat_capacity_weighted_anharmonic_linewidth_percent_of_frequency": 2.2, "cubic_forces_at_classical_thermal_displacements_percent_of_harmonic": 15, "four_phonon_percent_of_heat_carrying_phonons_scattering": 11, "tunnelling_percent_of_conductivity": 2}, "structure": {"origin_choice": 2, "cell": {"a": 3.842, "c": 9.159}, "sites": [["Lu", "2c", 0.25, 0.25, 0.116], ["O", "2a", 0.75, 0.25, 0], ["I", "2c", 0.25, 0.25, 0.6788]], "relaxed_in": "r²SCAN+rVV10", "starting_structure": "a measured one from the Crystallography Open Database"}, "ground_state": {"method": "r²SCAN+rVV10", "program": "dft", "energy_above_hull_meV_per_atom": 0, "magnetic_order": "none"}, "notes_on_the_results": {"notes": ["The conductivity would be 16% higher without four-phonon scattering, and 7% lower in the relaxation-time approximation.", "Our own correction for the longest sound waves, which phono3py's mesh samples poorly, gives 6% of the conductivity.", "The grains' walls are taken to scatter every phonon. The conductivity in grains includes 0.12 W/(m K) of tunnelling, which was calculated again with the walls' scattering added to the modes' widths. The values by axis within one grain include tunnelling.", "By the fitted force constants, the lowest optical mode at Γ is 53 cm⁻¹, moving the atoms mostly perpendicular to c, with 100% of its kinetic energy on I; and the lowest mode of the waves that double the cell, at Z, is 16 cm⁻¹, moving the atoms mostly perpendicular to c, with 65% of its kinetic energy on Lu and 29% on I. Under 40 cm⁻¹ the fit can be off by tens of cm⁻¹, and can hide a weak instability. A mode can be low because its atoms are heavy, so these shares needn't show which atom is held most loosely.", "A separate calculation of its harmonic spectrum, by frozen waves, found no imaginary mode at its own wavevectors."]}, "run_times": {"this_property": ["Drawing of randomly displaced supercells: 1 s on 4 vCPUs (Intel Xeon).", "r²SCAN+rVV10 single point, 112 runs: from 12 s (18 atoms, 12 k-points) to 33 s (30 atoms, 2×2×2 k-mesh) on 4 vCPUs (AMD EPYC), summing to 38 min.", "r²SCAN DFPT permittivity and Born charges with their ground state (6 atoms, 72 k-points, further k-points of its own for the field's response): 30 s on 4 vCPUs (AMD EPYC).", "phono3py and FourPhonon, phonon Boltzmann transport with three-phonon scattering and randomly sampled four-phonon processes, after a fit of force constants to given forces (6 atoms, 2,023 three-phonon q-points): 3.1 min on 16 vCPUs (AMD EPYC).", "Together these used 3.4 vCPU-hours."]}}